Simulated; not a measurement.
{"formula": "La3Ni8Rh", "space_group": "R-3m", "property": "plasma frequency and Fermi velocity", "method": {"name": "r²SCAN", "program": "The DFT code and BoltzTraP2 26.3.1", "known_error": "In our tests on 28 metals, its plasma frequencies missed the measured ones by 13% in the median and were mostly too high, most of all in the magnets Fe and FeSn, at 1.7 and 2.6 times the measured."}, "notes": ["BoltzTraP2 interpolated the bands from 290 irreducible k-points. The sums over the Fermi surface are at 300 K, without spin–orbit coupling. The plasma frequency is Drude's, unscreened. All electrons are taken to have one mean free path λ, which isn't calculated. Correlations that make electrons heavier are left out.", "These are the figures of the magnetic order that is given, and can change much with that order."], "caution": "The crystal's structure or ground state is in some doubt; see the notes after the results.", "structure": {"cell": {"a": 5.022, "c": 25.409}, "sites": [["La", "3a", 0, 0, 0], ["La", "6c", 0, 0, 0.1374], ["Ni", "6c", 0, 0, 0.333], ["Ni", "18h", 0.1659, 0.8341, 0.256], ["Rh", "3b", 0, 0, 0.5]], "relaxed_in": "r²SCAN", "starting_structure": "a calculated one from the Open Quantum Materials Database"}, "values": {"plasma_frequency_eV": 2.3, "rms_fermi_velocity_1e5_m_per_s": 2.35, "resistivity_times_mean_free_path_1e-16_ohm_m2": 23.6, "lowest_plasma_frequency_eV": 1.98, "highest_plasma_frequency_eV": 2.44, "resistivity_times_mean_free_path_along_best_axis_1e-16_ohm_m2": 21.7, "resistivity_times_mean_free_path_along_worst_axis_1e-16_ohm_m2": 28.7, "spin_polarisation_of_current_percent": -3}, "ground_state": {"method": "r²SCAN", "program": "dft", "energy_above_hull_meV_per_atom": 16, "magnetic_order": "ferromagnetic", "kind_of_order_is_decided_in_this_method": false}, "notes_on_the_results": {"notes": ["The plasma frequency is 2.44 eV in the ab plane and 1.98 along c, with a root mean square of 2.30.", "The resistivity times λ is 21.7 × 10⁻¹⁶ Ω m² in the ab plane and 28.7 along c, with a harmonic mean of 23.6.", "The mean plasma frequency is 1.60 eV for the majority spin and 1.65 eV for the minority spin, which add in squares. In these sums the two spins have 0.16 and 0.40 states per eV and atom, with root-mean-square velocities of 3.04 and 2.01 × 10⁵ m/s. With one relaxation time, the current's spin polarisation is 3%, in favour of the minority spin.", "The remaining notes are on the crystal's structure and ground state.", "The magnetic order is undecided, since the lowest states are too close to rank with confidence. DFT often gives a metal weak moments that the real one lacks, so this one's may not be real."]}, "run_times": {"this_property": ["r²SCAN single point with band energies, 5 runs (12 atoms, 512 k-points, spin-polarised): from 21 s (bands at 58 k-points) to 60 s (bands at 320 k-points) on 16 vCPUs (AMD EPYC), summing to 3.5 min.", "BoltzTraP2, band interpolation and Boltzmann transport, 3 runs (12 atoms, 21 bands): from 13 s (58 irreducible k-points) to 15 s (290 irreducible k-points) on 4 vCPUs (AMD EPYC), summing to 43 s.", "Together these used 59 vCPU-minutes."]}}